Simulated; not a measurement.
{"formula": "RuSi", "space_group": "P2_13", "property": "electric field gradients and quadrupole couplings", "method": {"name": "r²SCAN", "program": "dft", "known_error": "In our tests on 74 crystals, 83 quadrupole couplings of various elements lay typically 10% from the measured ones, and within 25% four times in five, though small ones can be far off."}, "notes": ["The gradients are for atoms at rest. Vzz is the tensor's principal value of largest size. A coupling is the size of eQVzz/h, for the isotope's tabulated quadrupole moment Q (Stone, IAEA, INDC(NDS)-0833, 2021).", "The remaining notes are on the crystal's structure and ground state.", "In an intermetallic compound, boride, carbide or silicide of a transition metal, the gap in r²SCAN can be too wide as well as too narrow."], "values": {"sites": {"Ru": {"Vzz_1e21_V_per_m2": 11.5, "asymmetry": 0.0, "Vzz_axis": "along ⟨111⟩ (towards a neighbouring Si)", "isotope": "101Ru", "quadrupole_coupling_size_MHz": 128, "highest_NQR_line_MHz": 38.5}, "Si": {"Vzz_1e21_V_per_m2": -3.41, "asymmetry": 0.0}}}, "structure": {"cell": {"a": 4.705}, "sites": [["Ru", "4a", 0.1205, 0.1205, 0.1205], ["Si", "4a", 0.4123, 0.4123, 0.4123]], "relaxed_in": "r²SCAN", "starting_structure": "a calculated one from the Materials Project"}, "ground_state": {"method": "r²SCAN", "program": "dft", "energy_above_hull_meV_per_atom": 0, "magnetic_order": "none"}, "notes_on_the_results": {"notes": ["By Löwdin's projections, Ru's d orbitals hold 7.49 electrons, and dxy + dx²−y² − (dxz + dyz)/2 − dz² is +0.23, with z along the axis of Vzz. These counts move charge from anions to cations, so they compare only between sites with like neighbours, and to about 0.03 electron. A positive imbalance makes Vzz more positive, but uneven p orbitals, which aren't counted, often outweigh it."]}, "run_times": {"this_property": ["r²SCAN single point with electric field gradients (8 atoms, 432 k-points): 4 s on 4 vCPUs (AMD EPYC).", "r²SCAN single point (8 atoms, 432 k-points): 5 s on 4 vCPUs (AMD EPYC).", "Together these used 36 vCPU-seconds."]}}